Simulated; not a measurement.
{"formula": "PrAgSb2", "space_group": "P4/nmm", "property": "Bader charges", "method": {"name": "r²SCAN+rVV10, with Bader's analysis of the density", "program": "our DFT code", "known_error": "In our tests on ten compounds of lanthanides with 4f in the core, our DFT code's charge on the lanthanide was 0.03 to 0.08 e higher than VASP's, and no other element's differed by more."}, "notes": ["Sites are numbered by element in the order of the structure's list, and are given only where an element's atoms differ by 0.05 e or more.", "A Bader charge is not an oxidation state: in a salt it's usually smaller, and in an alloy it also counts how the atoms share the space.", "Our own script averages the atoms' charges, and gives any maximum of the density on a bond between two like atoms of a non-metal or metalloid to those atoms.", "Electrons between the atoms, as in an electride, count as an atom's unless the density has a maximum there.", "The values leave out spin–orbit coupling.", "The remaining notes are on the crystal's structure and ground state.", "Pr is calculated as trivalent, with its 4f electrons held in the core, so their moment and levels are left out. Its PAW file is pslibrary's, regenerated with an added f projector that was set by agreement with VASP.", "The ground state's values with spin–orbit coupling are our DFT code's without it, plus the changes that VASP finds in r²SCAN, since our DFT code can't add it with our PAW files that hold 4f electrons in the core."], "structure": {"origin_choice": 2, "cell": {"a": 4.359, "c": 10.839}, "sites": [["Pr", "2c", 0.25, 0.25, 0.2638], ["Ag", "2a", 0.75, 0.25, 0], ["Sb", "2b", 0.75, 0.25, 0.5], ["Sb", "2c", 0.25, 0.25, 0.8291]], "relaxed_in": "r²SCAN+rVV10", "starting_structure": "a calculated one from the Materials Project"}, "values": {"mean_charges_e": {"Pr": 1.52, "Ag": -0.16, "Sb": -0.68}, "charges_of_unlike_sites_e": {"Sb1": -0.56, "Sb2": -0.81}, "mean_basin_volumes_Å3": {"Pr": 21.6, "Ag": 20.1, "Sb": 30.6}}, "ground_state": {"method": "r²SCAN+rVV10", "program": "our DFT code", "energy_above_hull_meV_per_atom": 0, "magnetic_order_without_4f_moments": "none"}, "notes_on_the_results": {"notes": ["The remaining notes are on the crystal's structure and ground state.", "An estimate puts this formula's other structure higher. It rests on a stored DFT result in VASP's r²SCAN, shifted by a fit to the scale of our DFT code's r²SCAN+rVV10. Only the shift depends on a structure that a learned potential relaxed."]}, "run_times": {"this_property": ["Our DFT code, r²SCAN+rVV10 single point with Bader charges (8 atoms, 432 k-points): 28 s on 4 vCPUs (AMD EPYC)."]}}